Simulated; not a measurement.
{"formula": "MgZnSe2", "space_group": "R3m", "property": "point defect", "of": {"defect": "Zn on Se's site", "site": ["Se", "3a", 0, 0, 0.1279]}, "method": {"name": "r²SCAN+rVV10 supercell at one k-point, searched from several starting structures in PBEsol, corrected for its size, and set against HSE06's band edges", "program": "VASP 6.6.1, with our DFT code for the band edges and the permittivity, and pydefect 0.10.1 for the correction"}, "notes": ["Charges from +2 to −4 were calculated, in a supercell of 48 atoms whose images lie 10.8 Å apart. There, at one mean-value k-point, away from Γ, VASP relaxed 24 defect structures with PBEsol, and then, with r²SCAN+rVV10, the best at each charge that the defect held. A relaxation stops, often at its first step in the second functional, once it is predicted to gain under 4 meV more in the first or 8 meV in the second, and that gain is counted. One that runs out of steps may have up to 50 meV left. The size correction (after Kumagai and Oba) uses a static permittivity of 7.7 to 8.2 by axis. Of two sites it is on the one that is lowest at a charge of −4, by 1.90 eV in PBEsol. Its other charges were started only there, and on another site its levels may differ.", "The remaining notes are on the crystal's structure and ground state.", "The gap in r²SCAN+rVV10 is typically 20 to 30% too narrow, by our tests."], "caution": "Some of these results are doubtful; see the notes after them.", "values": {"host_band_gap_eV": 2.77, "stable_charges": [2, 1, 0, -1], "transition_levels": [{"charges": "+2/+1", "above_valence_band_eV": 1.34, "below_conduction_band_eV": 1.43}, {"charges": "+1/0", "above_valence_band_eV": 1.75, "below_conduction_band_eV": 1.02}, {"charges": "0/-1", "above_valence_band_eV": 2.42, "below_conduction_band_eV": 0.35}], "formation_energy_with_fermi_level_at_valence_band_top_eV": {"+2": -0.14, "+1": 1.19, "0": 2.94, "-1": 5.36, "-2": 8.34}, "formation_energy_with_fermi_level_in_mid_gap_eV": 2.58, "growth_for_these_energies": {"favours_the_defect": "most", "chemical_potentials_from_elements_at_0_K_eV": {"Zn": 0.0, "Se": -1.66}, "in_equilibrium_with": ["the phases into which the crystal would decompose, in its place", "elemental Zn", "solid ZnSe from the Materials Project"]}, "opposite_growth": {"chemical_potentials_from_elements_at_0_K_eV": {"Zn": -1.59, "Se": -0.07}, "in_equilibrium_with": ["the phases into which the crystal would decompose, in its place", "solid MgSe from the Materials Project", "solid ZnSe from the Materials Project", "solid MgSe₂ from the Materials Project"], "adds_to_formation_energy_eV": 3.18}, "unpaired_electrons": {"+2": 0, "+1": 1, "0": 0, "-1": 1}, "capture_of_a_carrier": {"charge_before": 2, "captures": "electron", "zero_phonon_line_eV": 1.43, "relaxation_energy_eV": 0.83, "mean_phonon_energy_meV": 14, "huang_rhys_factor": 59.5, "classical_barrier_to_nonradiative_capture_eV": 0.11, "emission_peak_if_radiative_eV": 0.6, "emission_width_at_300_K_eV": 0.49}}, "structure": {"cell": {"a": 4.084, "c": 20.106}, "sites": [["Mg", "3a", 0, 0, 0], ["Zn", "3a", 0, 0, 0.5001], ["Se", "3a", 0, 0, 0.1279], ["Se", "3a", 0, 0, 0.6216]], "relaxed_in": "r²SCAN+rVV10", "starting_structure": "a calculated one from the Alexandria database"}, "ground_state": {"method": "r²SCAN+rVV10", "program": "our DFT code", "energy_above_hull_meV_per_atom": 32, "magnetic_order": "none"}, "notes_on_the_results": {"notes": ["Aligned by the mean electrostatic potential, HSE06's valence-band top lies 0.33 eV below r²SCAN+rVV10's, and its conduction-band bottom 0.21 eV above r²SCAN+rVV10's, whose gap is 2.22 eV with the supercell's settings. Unless it is said below, a deep level stays put while those edges move, so its depth changes by that edge's shift.", "At a charge of −1, with one unpaired electron and 62% of the atoms' spin on three Zn, it has 3 Zn at 2.38 to 2.42 Å and 1 Mg at 2.67 Å, where Se had 3 Zn at 2.48 Å and 1 Mg at 2.57 Å, and lies 0.4 Å off the site, and one Zn atom has moved 0.7 Å off its site. At a charge of 0, it has 3 Zn at 2.39 to 2.74 Å and 1 Mg at 2.80 Å, where Se had 3 Zn at 2.48 Å and 1 Mg at 2.57 Å, and lies 0.5 Å off the site, and one Zn atom has moved 0.7 Å off its site. At a charge of +1, with one unpaired electron and 64% of the atoms' spin on three Zn, it has 3 Zn at 2.52 to 2.99 Å and 1 Mg at 3.00 Å, where Se had 3 Zn at 2.48 Å and 1 Mg at 2.57 Å, and lies 0.4 Å off the site. At a charge of +2, it has 3 Zn at 2.75 to 2.83 Å and 3 Se at 3.10 Å, where Se had 3 Zn at 2.48 Å and 1 Mg at 2.57 Å (of which 1 Mg is now 3.82 Å away), and lies 1.1 Å off the site.", "At a charge of −2 it or the atoms near it can rearrange, but the best such structure that was found misses being stable by 0.22 eV where it comes nearest: it has 3 Zn at 2.30 to 2.38 Å and 1 Mg at 2.57 Å, where Se had 3 Zn at 2.48 Å and 1 Mg at 2.57 Å, and lies 0.5 Å off the site.", "These energies put the crystal 32 meV per atom above its competing phases of other formulas, so it is taken as level with them, which narrows the chemical potentials' range or fixes them.", "At a charge of +2 the defect can capture an electron from the conduction-band bottom, which frees 1.43 eV. The atoms then move, by 6.8 amu^½ Å in mass-weighted distance, and give 0.83 eV to phonons, so the emission peaks at 0.60 eV. Of that relaxation, 0.12 eV is the correction for the cell's size, mostly for the ions' polarisation beyond it. The motion and its forces are only those within the cell. By the forces that set off that motion, the phonons' mean energy is 14 meV, and so the Huang–Rhys factor is 60. That makes the band 0.25 eV wide at half its height in the cold, and 0.49 eV at 300 K. The two states' parabolas cross 0.11 eV up, which is the classical barrier to capture without light. Any error in HSE06's gap passes into these energies. Stiff modes rule the phonons' mean energy, so the Huang–Rhys factor is a lower bound. In our tests in GaN, this method's emission peaks were 0.15 to 0.9 eV too low.", "With the Fermi level at the valence-band top, the formation energy is 12.67 eV at a charge of −3 and 16.74 eV at −4. By these runs those charges are never stable, and in a larger cell the defect may not keep them.", "With the Fermi level less than 0.07 eV above the valence-band top its energy is below zero, so it would form until it had pushed the Fermi level back.", "Only the nearest neighbours are listed, so longer bonds may be left out. HSE06 often makes so wide a gap too narrow, by a few tenths of an eV or, in the widest, by over 2 eV, so levels may lie further from one edge or both than is given, and one just inside the true gap may be missed. The edges' error also passes into the formation energies of charged states, and of those with a shallow or localised carrier.", "The remaining notes are on the crystal's structure and ground state.", "Another structure of this formula, one from Alexandria in space group Pna2_1, lies 8 meV per atom below the crystal."], "on_the_method": {"known_error": "This sort of defect wasn't checked systematically, but donors' levels deeper than 0.1 eV were 0.4 eV from measured ones on average, and anion vacancies' 0.6 eV; formation energies were 0.5 eV off for Schottky and Frenkel pairs, nearly all in halides, and a like calculation of neutral oxygen vacancies was 0.8 eV off."}}, "run_times": {"this_property": ["Our DFT code, r²SCAN single point, 2 runs (4 atoms): 5 s (108 k-points) and 8 s (500 k-points) on 4 vCPUs (AMD EPYC).", "Our DFT code, r²SCAN single point with band energies, 2 runs (4 atoms, 108 k-points): 4 s (bands at 3 k-points) and 6 s (bands at 68 k-points) on 4 vCPUs (AMD EPYC).", "Our DFT code, HSE06 single point (4 atoms, 108 k-points): 12 s on 16 vCPUs (AMD EPYC).", "Our DFT code, r²SCAN single point with band energies (4 atoms, 196 k-points, bands at 4 k-points): 4 s on 4 vCPUs (AMD EPYC).", "Our DFT code, r²SCAN DFPT Γ-point phonons, permittivity and Born charges with their ground state (4 atoms, 196 k-points, further k-points of its own for the field's response): 30 s on 4 vCPUs (AMD EPYC).", "pydefect, finite-size charge corrections, 29 runs: 2 to 3 s each on 4 vCPUs (AMD EPYC), summing to 65 s.", "Its runs, timed or not, include those on the perfect crystal, and any on an element, but not those behind its hull of competing phases."]}}